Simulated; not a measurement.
{"formula": "BaPdSi", "space_group": "P2_13", "property": "orbital make-up of the electronic states", "method": {"name": "r²SCAN, with Löwdin's projections of the states", "program": "our DFT code", "known_error": "In our tests on 61 crystals, our DFT code and VASP agreed within 0.05 eV on a centre and 1 point on a share nine times in ten, but another choice of orbitals often changes a share by 10 to 60% of itself, and typically moves a centre by 0.1 eV, or by 0.3 for an early metal's d and 0.7 for a metal's p."}, "notes": ["Our DFT code projects the states on free atoms' orbitals, made orthogonal by Löwdin's method, and our own script averages over energy, so counts and shares are approximate.", "A shell's centre is the mean energy of the middle 80% of its filled states, over all its element's atoms, and its marks are the means around their 10% and 90% points. Its count includes its share of the bonds, so a formally empty shell has one too.", "Energies are from the Fermi level, and states are counted down to −12 eV, or −17 for Ba 5p and Si 3p. A shell may have gaps between its marks, so its centre is a mean and needn't be a level. Weight in a distant band can pull a mark far out, and the centre too.", "Densities of states are of both spins, and are converged to about 5%, except beside narrow peaks and in dips. Those at the Fermi level are averaged over about 0.1 eV, so beside a steep edge they take in its tail.", "The rest of the states lies in shells that aren't named, such as most elements' outer s, or in no orbital, as between the atoms. Most metals' empty p shells aren't projected on, so their neighbours' counts and shares take in part of that weight.", "The empty d shell of Ba is projected on for the shares, and not for the counts.", "The d shell of Ba is wide enough to take in part of the neighbours' states, so its weight at the Fermi level can be too high.", "These states are calculated without spin–orbit coupling, which would split Ba 5p."], "caution": "The crystal's structure or ground state is in some doubt; see the notes after the results.", "structure": {"cell": {"a": 6.703}, "sites": [["Ba", "4a", 0.1132, 0.1132, 0.1132], ["Pd", "4a", 0.845, 0.845, 0.845], ["Si", "4a", 0.4047, 0.4047, 0.4047]], "relaxed_in": "r²SCAN", "starting_structure": "a calculated one from the Materials Project"}, "values": {"filled_shells": {"Ba 5p": {"electrons_per_atom": 6.0, "centre_eV": -13.62, "lower_mark_eV": -13.9, "upper_mark_eV": -13.1}, "Pd 4d": {"electrons_per_atom": 9.4, "centre_eV": -3.5, "lower_mark_eV": -4.6, "upper_mark_eV": -2.4}, "Si 3p": {"electrons_per_atom": 3.3, "centre_eV": -2.24, "lower_mark_eV": -4.5, "upper_mark_eV": -0.4}}, "states_at_the_fermi_level_per_eV_per_atom": 0.22, "mean_states_per_eV_per_atom_in_ranges_from_the_fermi_level": {"−1.5 to 0 eV": 0.59, "−0.3 to 0 eV": 0.33, "0 to 0.3 eV": 0.17, "0 to 1.5 eV": 0.43}, "shares_at_the_fermi_level_percent": {"Si 3p": 43, "Ba 5d": 32, "Pd 4d": 15, "the rest": 10}, "states_at_the_fermi_level_per_eV_per_atom_of_its_element": {"Ba 5d": 0.22, "Pd 4d": 0.097, "Si 3p": 0.28}}, "ground_state": {"method": "r²SCAN", "program": "our DFT code", "energy_above_hull_meV_per_atom": 0, "magnetic_order": "none"}, "notes_on_the_results": {"notes": ["Within 1.5 eV of the Fermi level the density of states, per eV and atom and averaged over about 0.1 eV, is highest (0.77) at +1.30 eV. Within 1.5 eV of the Fermi level it is lowest (0.15) at +0.30 eV.", "The remaining notes are on the crystal's structure and ground state.", "Learned potentials relaxed some other structures of this formula and put them higher, and DFT didn't calculate them, so one may still be lower."]}, "run_times": {"this_property": ["Our DFT code, r²SCAN single point with density of states, 2 runs (12 atoms, 6×6×6 k-mesh, 10×10×10 k-mesh for the density of states): 18 to 26 s each on 16 vCPUs (AMD EPYC).", "Of these, the runs added for the analysis of the shells used 4.8 vCPU-minutes.", "Of these, the runs added for the analysis of the Fermi level used 6.9 vCPU-minutes."]}}